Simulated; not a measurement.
{"formula": "K3Fe5(PO4)6", "space_group": "C2/c", "property": "relaxed structure and formation energy", "method": {"name": "r²SCAN+U (U = 2.5 eV on Fe)", "program": "dft", "known_error": "On oxides and halides with a U in our tests, it missed measured formation enthalpies by 0.03 eV per atom and volumes by 1% on average. Its competing phases and elements may have used any of our builds. Put on one zero, their energies agreed within 0.13 meV per atom in nine of ten, but about one magnetic run in fifty ended in another state."}, "notes": ["A learned potential took the relaxation's first steps, and DFT finished it. No distortion of lower symmetry was looked for, except any that an order of spins or orbitals brings, so the crystal may be unstable against one.", "The hull is built from a list of measured and predicted phases of these elements, in the same method. Most of those were relaxed by a learned potential and then loosely by DFT, which in a few left the potential's cell as it was.", "The energies of the metals with a U, and of O₂, F₂ and Cl₂, each have a shift that is fitted to measured formation enthalpies.", "A label such as K1 counts that element's sites, in the structure's order.", "The formation energy is relative to bcc K, Fe's fitted energy, black P (measured enthalpies usually start from red P or else from white P, which lies higher) and O₂'s fitted energy.", "Our list of phases has no other structure of this formula, so none was compared.", "Its gap is called direct or indirect in the zone of the magnetic cell, which is twice as large as the crystal's primitive cell and folds its bands.", "In our tests on oxides, the gap in r²SCAN with a U missed measured ones by 0.5 eV on average, and was about as often too wide as too narrow.", "r²SCAN+U can choose the wrong magnetic order, or give one to a crystal that really has none."], "caution": "Some of these results are doubtful; see the notes after them.", "structure": {"cell": {"a": 6.484, "b": 31.124, "c": 10.731, "beta": 90.14}, "sites": [["K", "4e", 0, 0.5596, 0.25], ["K", "8f", 0.1479, 0.1382, 0.5133], ["Fe", "4c", 0.25, 0.25, 0], ["Fe", "4e", 0, 0.307, 0.25], ["Fe", "4e", 0, 0.6895, 0.25], ["Fe", "8f", 0.2468, 0.4501, 0.078], ["P", "4e", 0, 0.2184, 0.25], ["P", "4e", 0, 0.7784, 0.25], ["P", "8f", 0.1463, 0.3511, 0.002], ["P", "8f", 0.2472, 0.4696, 0.3765], ["O", "8f", 0.0043, 0.347, 0.1148], ["O", "8f", 0.013, 0.3529, 0.8826], ["O", "8f", 0.0373, 0.2547, 0.8592], ["O", "8f", 0.0381, 0.2517, 0.1413], ["O", "8f", 0.0552, 0.055, 0.5934], ["O", "8f", 0.0643, 0.4437, 0.4277], ["O", "8f", 0.1881, 0.1941, 0.7246], ["O", "8f", 0.1885, 0.809, 0.7775], ["O", "8f", 0.2066, 0.1874, 0.0024], ["O", "8f", 0.2278, 0.1076, 0.9901], ["O", "8f", 0.2259, 0.4782, 0.2351], ["O", "8f", 0.2489, 0.4848, 0.9336]], "relaxed_in": "r²SCAN+U (U = 2.5 eV on Fe)", "before_relaxation": {"source": "a measured one from the Crystallography Open Database", "space_group": "C2/c", "cell": {"a": 6.46, "b": 30.997, "c": 10.665, "beta": 90.22}, "sites": [["K", "4e", 0, 0.5608, 0.25], ["K", "8f", 0.1477, 0.1381, 0.5114], ["Fe", "4c", 0.25, 0.25, 0], ["Fe", "4e", 0, 0.3069, 0.25], ["Fe", "4e", 0, 0.6894, 0.25], ["Fe", "8f", 0.247, 0.4501, 0.0771], ["P", "4e", 0, 0.2182, 0.25], ["P", "4e", 0, 0.7784, 0.25], ["P", "8f", 0.1463, 0.351, 0.0026], ["P", "8f", 0.247, 0.4696, 0.3774], ["O", "8f", 0.0031, 0.3467, 0.1149], ["O", "8f", 0.0143, 0.3529, 0.8824], ["O", "8f", 0.0372, 0.2549, 0.8595], ["O", "8f", 0.038, 0.2516, 0.1409], ["O", "8f", 0.055, 0.0546, 0.5896], ["O", "8f", 0.0637, 0.4438, 0.4286], ["O", "8f", 0.1885, 0.1942, 0.7247], ["O", "8f", 0.1891, 0.8092, 0.7776], ["O", "8f", 0.2065, 0.1876, 0.0018], ["O", "8f", 0.228, 0.1076, 0.9883], ["O", "8f", 0.2285, 0.4771, 0.2352], ["O", "8f", 0.2465, 0.4847, 0.9331]]}}, "values": {"formation_energy_eV_per_atom": -2.316, "energy_above_hull_meV_per_atom": 0, "band_gap_eV": 2.31, "gap_is_direct": true, "least_direct_gap_eV": 2.31, "density_g_per_cm3": 2.96, "volume_Å3_per_atom": 14.25, "magnetic_order": "antiferromagnetic", "kind_of_order_is_decided_in_this_method": true, "net_moment_μB_per_formula_unit": 0.0, "dimensions_of_bonding": 3, "is_polar": false, "nearest_neighbours_Å": {"P–O": 1.51, "Fe–O": 1.89, "K–O": 2.59}, "neighbours": {"K1": "8 O (6 at 2.90 to 3.07 and 2 at 3.49 Å) [2 more O at 3.62 Å]", "K2": "8 O at 2.59 to 3.22 Å", "Fe1, Fe2 and Fe3": "6 O at 1.91 to 2.11 Å [FeO₆ octahedron, angles 69 to 99°]", "Fe4": "5 O at 1.89 to 2.03 Å", "P1, P2, P3 and P4": "4 O at 1.51 to 1.58 Å", "O1, O5, O7, O9, O10 and O12": "1 P at 1.51 to 1.55 Å, 1 Fe at 1.89 to 2.04 Å (P–O–Fe 132 to 148°) and 1 K at 2.59 to 2.90 Å", "O2": "1 P at 1.54 Å, 1 Fe at 1.94 Å (P–O–Fe 127°) and 2 K at 2.77 and 3.07 Å", "O3 and O4": "1 P at 1.58 Å and 2 Fe at 2.05 to 2.11 Å", "O6": "1 P at 1.54 Å, 1 Fe at 2.03 Å (P–O–Fe 135°) and 2 K at 3.22 and 3.49 Å", "O8 and O11": "1 P at 1.52 to 1.55 Å, 1 Fe at 1.90 to 2.04 Å (P–O–Fe 141 to 142°) and 1 K at 2.93 to 3.03 Å"}, "shortest_distances_of_other_pairs_Å": {"K–P": 3.25, "Fe–Fe": 3.6, "K–Fe": 3.81}, "lowest_mixture_of_other_formulas": [{"formula": "KFeP2O7", "space_group": "P2_1/c", "share_of_atoms": 0.868, "formation_energy_eV_per_atom": -2.406, "structure_is_from": "the Materials Project"}, {"formula": "Fe2O3", "space_group": "R-3c", "share_of_atoms": 0.132, "formation_energy_eV_per_atom": -1.703, "structure_is_from": "the Materials Project"}], "energy_above_that_mixture_meV_per_atom": -3}, "measured": ["Measured at an unlisted temperature: a = 6.460 Å, b = 30.997 Å, c = 10.665 Å and β = 90.22° (Lajmi et al., Acta Crystallographica C, 2002; COD 2013012). The relaxed volume is 1.4% larger. In the measured cell, the relaxed fractional coordinates put every atom within 0.05 Å of its measured place.", "Measured: volume 14.05 Å³/atom (293 K, diffraction)."], "notes_on_the_results": {"notes": ["Through its 6 O, Fe1 shares corners with 4 Fe (Fe–O–Fe 121 to 123°) and 6 P. Through their 6 O, Fe2 and Fe3 each share an edge with 1 P, and corners with 2 Fe (Fe–O–Fe 121 to 123°) and 4 P. Through its 5 O, Fe4 shares corners with 5 P. Through their 4 O, P1 and P2 each share an edge with 1 Fe, and corners with 4 Fe. Through their 4 O, P3 and P4 each share corners with 4 Fe. That count leaves out K.", "The relaxed crystal is itself among the listed phases, one from the Materials Project, and the Materials Project or the COD lists a sample in its space group.", "A non-collinear magnetic order, of which none was calculated, is likely to be lower.", "Occupations of the d shells' natural orbitals, out of 1 for each spin, with U = 2.5 eV on Fe: Fe1, majority 1.00 × 3, 0.99 × 2 and minority 0.24, 0.22, 0.10, 0.09, 0.06; Fe2, majority 1.00 × 2, 0.99 × 3 and minority 0.24, 0.21, 0.12, 0.09, 0.08; Fe3, majority 1.00 × 3, 0.99 × 2 and minority 0.24, 0.21, 0.10, 0.09, 0.07; Fe4, majority 1.00, 0.99 × 4 and minority 0.23, 0.17, 0.15, 0.11, 0.08."]}, "run_times": {"relaxation_and_ground_state": ["The learned potential PET-OMat, first guess at the structure, which DFT may not use (76 atoms): 22 s on 4 vCPUs (Intel Xeon).", "r²SCAN+U single point, 88 runs: from 13 s (76 atoms, 6 k-points, spin-polarised, light settings) to 6.4 min (152 atoms, 18 k-points, spin-polarised) on 16 vCPUs (AMD EPYC), summing to 46 min.", "r²SCAN+U relaxation, 3 runs (spin-polarised): from 49 s (76 atoms, 10 k-points, 6 steps) to 3.0 min (152 atoms, 8 k-points, 5 steps) on 16 vCPUs (AMD EPYC), summing to 5.1 min.", "r²SCAN+U single point with band energies, 3 runs (152 atoms, 18 k-points, spin-polarised): from 12 min (bands at 30 k-points) to 19 min (bands at 54 k-points) on 16 vCPUs (AMD EPYC), summing to 49 min.", "Together these used 27 vCPU-hours."]}}